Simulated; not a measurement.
{"formula": "RbPO3", "space_group": "Pnma", "property": "large polarons", "method": {"name": "r²SCAN, by Fröhlich's model and Feynman's solution of it, from the band masses, the Born charges and the vibrations at Γ", "program": "dft", "known_error": "In our tests on six simple semiconductors and halides, the electrons' coupling lay within 20% of the value that follows from measurements in five (listed by Devreese, arXiv:cond-mat/0004497) and was half of it in CuCl (whose measured phonon we took from memory), and holes, edges of d or f bands and compounds of Pb, Bi or Po weren't tested."}, "notes": ["Masses are in electron masses, at the polar phonons' energy from each band edge, and α is the Fröhlich coupling. The model leaves out short-range forces, which can trap a carrier whatever its α.", "Here k is in the reciprocal vectors of the cell that is given.", "The remaining notes are on the crystal's structure and ground state.", "A real form can lie above another if it is made at high pressure or temperature. DFT can also misrank two forms, as r²SCAN puts rutile above anatase, and hcp Co above bcc.", "The gap in r²SCAN is typically 20 to 30% too narrow, by our tests."], "caution": "Some of these results are doubtful; see the notes after them.", "structure": {"cell": {"a": 4.524, "b": 6.114, "c": 12.796}, "sites": [["Rb", "4c", 0.2228, 0.25, 0.0948], ["P", "4c", 0.3286, 0.25, 0.8248], ["O", "4c", 0.1718, 0.25, 0.7115], ["O", "8d", 0.229, 0.54, 0.3798]], "relaxed_in": "r²SCAN", "starting_structure": "a calculated one from the Materials Project"}, "values": {"electron_frohlich_coupling": null, "electron_polaron_binding_meV": null, "electron_polaron_mass_m_e": null, "hole_frohlich_coupling": null, "hole_polaron_binding_meV": null, "hole_polaron_mass_m_e": null, "mean_longitudinal_polar_phonon_meV": null}, "ground_state": {"method": "r²SCAN", "program": "dft", "energy_above_hull_meV_per_atom": 12, "magnetic_order": "none"}, "notes_on_the_results": {"notes": ["A vibration at Γ is imaginary, at 44i cm⁻¹, so the crystal would distort. That vibration's kinetic energy is 95% O.", "ε∞ is 2.22. What follows is for the undistorted crystal, and leaves out any vibration that stays imaginary with the long wave's own field. By the others, 1/ε∞ − 1/ε₀, as a mean over directions, is 0.259. The longitudinal polar modes that screen most lie between 16 and 140 meV. One mean stands for them only roughly. Of all this, only ε∞ counts as a value.", "Electrons, at Γ: the conductivity mass is 0.51, and α uses ⟨√m⟩² = 0.51. Summed over the polar modes, α is 3.81, and with a mean phonon of 39 meV the length √(ħ/2mω) is 13.8 Å. The polaron is bound by 158 meV, and its mass is 1.2. None of these numbers for the electrons counts as a value, since the crystal would distort.", "Holes, at a point near k = (0.25, 0, 0): the conductivity mass is 5.7, and α uses ⟨√m⟩² = 7.5. Summed over the polar modes, α is 14.45, and with a mean phonon of 41 meV the length √(ħ/2mω) is 3.5 Å. The polaron is bound by 1020 meV, and its mass is 12000. With the band's anisotropy, the coupling is taken to add to the polaron's mass as α = 18.58 would in a round band. By direction and band, the masses run from about 2.8 to 24 or more, so one mass stands for them only roughly. The polaron's binding and mass are unsure, since so strongly coupled a carrier may well trap itself and hop, which a large polaron's model doesn't describe. None of these numbers for the holes counts as a value, since the crystal would distort.", "The remaining notes are on the crystal's structure and ground state.", "The crystal lies 12 meV per atom above another structure of this formula, a measured one (COD 2310557) in space group P2_1/c."]}, "run_times": {"this_property": ["r²SCAN DFPT Γ-point phonons, permittivity and Born charges with their ground state (20 atoms, 24 k-points, further k-points of its own for the field's response): 43 s on 16 vCPUs (Intel Xeon).", "r²SCAN single point with band energies, 2 runs (20 atoms, 24 k-points): 9 s (bands at 56 k-points) and 20 s (bands at 98 k-points) on 16 vCPUs (Intel Xeon).", "Together these used 19 vCPU-minutes."]}}